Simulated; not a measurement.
{"formula": "LaPdZnSi2", "space_group": "I-4m2", "property": "plasma frequency and Fermi velocity", "method": {"name": "r²SCAN", "program": "The DFT code and BoltzTraP2 26.3.1", "known_error": "In our tests on 28 metals, its plasma frequencies missed the measured ones by 13% in the median and were mostly too high, most of all in the magnets Fe and FeSn, at 1.7 and 2.6 times the measured."}, "notes": ["BoltzTraP2 interpolated the bands from 210 irreducible k-points. The sums over the Fermi surface are at 300 K, without spin–orbit coupling. The plasma frequency is Drude's, unscreened. All electrons are taken to have one mean free path λ, which isn't calculated. Correlations that make electrons heavier are left out."], "values": {"plasma_frequency_eV": 4.29, "rms_fermi_velocity_1e5_m_per_s": 7.28, "resistivity_times_mean_free_path_1e-16_ohm_m2": 20.0, "lowest_plasma_frequency_eV": 3.92, "highest_plasma_frequency_eV": 4.46, "resistivity_times_mean_free_path_along_best_axis_1e-16_ohm_m2": 19.8, "resistivity_times_mean_free_path_along_worst_axis_1e-16_ohm_m2": 20.4}, "structure": {"cell": {"a": 4.205, "c": 10.301}, "sites": [["La", "2a", 0, 0, 0], ["Pd", "2c", 0, 0.5, 0.25], ["Zn", "2d", 0, 0.5, 0.75], ["Si", "4e", 0, 0, 0.383]], "relaxed_in": "r²SCAN", "starting_structure": "a calculated one, made by putting other elements into a structure from the Materials Project or the Crystallography Open Database and relaxing it with the learned potential PET-OMat"}, "ground_state": {"method": "r²SCAN", "program": "dft", "energy_above_hull_meV_per_atom": 0, "magnetic_order": "none"}, "notes_on_the_results": {"notes": ["The plasma frequency is 4.46 eV in the ab plane and 3.92 along c, with a root mean square of 4.29. On their own k-mesh, these sums have 0.24 states per eV and atom at the Fermi level.", "The resistivity times λ is 19.8 × 10⁻¹⁶ Ω m² in the ab plane and 20.4 along c, with a harmonic mean of 20.0."]}, "run_times": {"this_property": ["r²SCAN single point with band energies, 3 runs (5 atoms, 512 k-points): from 14 s (bands at 89 k-points) to 24 s (bands at 320 k-points) on 4 vCPUs (AMD EPYC), summing to 58 s.", "BoltzTraP2, band interpolation and Boltzmann transport, 2 runs (5 atoms, 3 bands): 6 s (89 irreducible k-points) and 6 s (210 irreducible k-points) on 4 vCPUs (Intel Xeon).", "Together these used 4.7 vCPU-minutes."]}}